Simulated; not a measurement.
{"formula": "Dy3NTe3", "space_group": "P2_1/c", "property": "effective masses", "method": {"name": "r²SCAN+rVV10 without spin–orbit coupling or phonons, as the bare bands' conductivity masses, averaged over each edge's carriers at 300 K", "program": "Our DFT code and BoltzTraP2 26.3.1", "known_error": "We have no test with 4f electrons in the core, and in our tests against HSE06 with spin–orbit coupling, r²SCAN's mean masses were 8% off for the electrons of 12 semiconductors and 13% off for the holes of nine, which were mostly too light."}, "notes": ["A carrier's mass is the harmonic mean over directions.", "The distance to the next band is the least at one k-point, among the states within 0.1 eV of the edge.", "Spin–orbit coupling on its heavy atoms can change the masses markedly.", "Real 4f levels, which are left out, can lie within the gap, and then take the place of a band edge.", "Coordinates of k are in the reciprocal axes of the conventional cell.", "The remaining notes are on the crystal's structure and ground state.", "Dy is calculated as trivalent, with its 4f electrons held in the core, so their moment and levels are left out. Its PAW file is pslibrary's, regenerated with an added f projector that was set by agreement with VASP.", "The gap in r²SCAN+rVV10 is typically 20 to 30% too narrow, by our tests.", "With spin–orbit coupling a gap in r²SCAN+rVV10 is usually too narrow, so it needn't be nearer the real one than the gap without.", "The ground state's values with spin–orbit coupling are our DFT code's without it, plus the changes that VASP finds in r²SCAN, since our DFT code can't add it with our PAW files that hold 4f electrons in the core."], "caution": "Some of these results are doubtful; see the notes after them.", "values": {"electron_mass_mₑ": 1.1, "electron_masses_by_direction_mₑ": {"at 4° from the normal to the ab plane": 0.71, "at 4° from a": 1.5, "along b": 1.5}, "electron_density_of_states_mass_mₑ": 1.8, "effective_density_of_conduction_states_at_300_K_per_cm3": 5.9e+19, "conduction_bottom_at": "zone-boundary point k = (0.5, 0, 0)", "distance_to_the_next_conduction_band_eV": 0.08, "hole_mass_mₑ": 0.44, "hole_masses_by_direction_mₑ": {"at 12° from [101]": 0.23, "at 8° from [10−1]": 0.73, "along b": 1.0}, "hole_density_of_states_mass_mₑ": 0.52, "effective_density_of_valence_states_at_300_K_per_cm3": 9.3e+18, "valence_top_at": "Γ", "distance_to_the_next_valence_band_eV": 0.22}, "structure": {"cell": {"a": 8.056, "b": 11.887, "c": 8.602, "beta": 109.09}, "sites": [["Dy", "4e", 0.1021, 0.0229, 0.3612], ["Dy", "4e", 0.2676, 0.7094, 0.1555], ["Dy", "4e", 0.3403, 0.0885, 0.7952], ["N", "4e", 0.1736, 0.5347, 0.1237], ["Te", "4e", 0.0079, 0.234, 0.6873], ["Te", "4e", 0.2745, 0.5196, 0.5841], ["Te", "4e", 0.4537, 0.1901, 0.5162]], "relaxed_in": "r²SCAN+rVV10", "starting_structure": "a calculated one from the Materials Project"}, "ground_state": {"method": "r²SCAN+rVV10", "program": "our DFT code", "energy_above_hull_meV_per_atom": 0, "magnetic_order_without_4f_moments": "none"}, "notes_on_the_results": {"notes": ["The conduction band comes within 0.02 eV of its bottom at Γ too.", "HSE06 puts a band edge in another valley, so the masses may differ from these.", "The remaining notes are on the crystal's structure and ground state.", "Learned potentials relaxed some other structures of this formula and put them higher, and DFT didn't calculate them, so one may still be lower.", "The ground state's band edges weren't searched for again with spin–orbit coupling, so its gap with that may be too wide."]}, "run_times": {"this_property": ["Our DFT code, r²SCAN+rVV10 single point with band energies, 6 runs (28 atoms, 12 k-points): from 25 s (bands at 26 k-points) to 2.5 min (bands at 320 k-points) on 16 vCPUs (AMD EPYC), summing to 11 min.", "BoltzTraP2, band interpolation and Boltzmann transport (28 atoms, 7 bands, 623 irreducible k-points): 10 s on 4 vCPUs (Intel Xeon).", "Together these used 3.0 vCPU-hours."]}}